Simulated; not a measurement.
{"fragment": "CH3N(CH3)CH2CHN(CH3)CH3", "formula": "C6H15N2", "face": "δ-Ni₂Si(100)", "about": "Part of a network of reactions for the thermal atomic layer deposition of Ni2Si on itself. The slab was cut from the crystal at rev-vdW-DF2's lattice (a = 5.016, b = 3.715, c = 7.040 Å), and is 6.9 Å thick, with its lowest 44% of atoms held and Ni outermost. In rev-vdW-DF2 it had the lowest surface energy, by only 1 to 3%, of 57 endings of 9 low-index faces that aren't polar, each in its smallest cell, at chemical potentials midway between those of the film's equilibria with its two neighbouring solids. In rev-vdW-DF2's tests of this slab with Cl, CO and an adatom, a finer k-mesh than the energies' moved an energy of adsorption by up to 0.007 eV (0.5%), a wider cell (where the site was the same) by 0.009 eV (0.7%), and more held layers by 0.07 eV (5.0%), where the percentages are of those energies' mean size. The film is taken to be this form of the crystal, though it may grow in another, or be amorphous.", "method": "Plane-wave PAW DFT. rev-vdW-DF2 made the structures and vibrations, from starts that learned potentials proposed, and r²SCAN+rVV10, optB88-vdW and RPBE are single points on those structures. optB88-vdW is close kin to rev-vdW-DF2, so their agreement shows little, and RPBE has no dispersion, so it binds large fragments too weakly. A star marks what is adsorbed. Each fragment is alone in its cell on a clean face, where a film that grows is crowded and rough. Energies are electronic, with no zero-point energy unless they say so. The slab is Ni48Si24, with its lowest 32 atoms held, in a cell of 1.05 nm² by 22.5 Å, with a dipole correction. Its k-mesh is 2×2 shifted for structures and 3×3 for energies, which are extrapolated from a Gaussian smearing of 0.2 eV. Each energy had a search for lower electronic states. rev-vdW-DF2's also tested for a magnet, and the other methods have spin only where it found one. Free molecules and solids were relaxed in rev-vdW-DF2 too, in cells and meshes of their own, and each method has one cutoff for them and the slab. Atoms count as bonded within 1.22 times the sum of their covalent radii plus 0.1 Å, and hollows of different stacking aren't told apart. Wavenumbers are with the slab held still, so by the reduced mass the stretch of a bond to one of its atoms is too low, by up to about half where that atom is much the lighter.", "search": "The learned potential PET-MAD relaxed 112 starts, which were made by docking it at random sites. It then tried 96 changes to the lowest. Another learned potential relaxed 144 more starts. DFT relaxed 3 of the proposed structures.", "known_errors": ["Against 9 binding energies of H, O and small molecules on Ru, Rh and Ir, derived from measurements, the mean absolute error was 0.33 eV (29% of the mean size) in rev-vdW-DF2, 0.49 (43%) in r²SCAN+rVV10, 0.33 (29%) in optB88-vdW and 0.29 (25%) in RPBE. In rev-vdW-DF2, all of them were too strong. RPBE's error is mostly that of NH₃ and two alkanes, which it binds too weakly or not at all. In rev-vdW-DF2, 7 differences between them of over 0.2 eV (0.61 on average) were 25% off, and 100% had the right sign. So rev-vdW-DF2 missed our pass mark (0.2 eV and 25%, with differences under 50% off and 85% right in sign). Trends between faces are barely tested. No measured case had a halogen, a precursor or a large ligand, or was on Mo or a compound.", "A random 75 early fragments were searched again, about three times as hard and from another seed. In rev-vdW-DF2 that found a state over 0.1 eV lower (3% of a mean formation energy) in 6 of them, by at most 0.8 eV. The larger ones among them had had about 50 to 65 starts on PET-MAD, where later ones have 112."], "formation_energy_eV": {"reaction": "6 CH4(g) + 2 NH3(g) → CH3N(CH3)CH2CHN(CH3)CH3* + 7.5 H2(g)", "rev-vdW-DF2": 3.93, "r²SCAN+rVV10": 4.37, "optB88-vdW": 3.86, "RPBE": 7.04, "range": "3.18 eV, 66% of their mean size (0.51 eV without RPBE)", "signs": "agree"}, "in_rev-vdW-DF2": {"bonded": "N to 1 Ni (×2); C to 1 Ni", "bonds_to_the_slab_Å": {"N5–Ni(s)": [2.01], "C10–Ni(s)": [1.95], "N15–Ni(s)": [2.05]}, "own_bonds_Å": {"C1–N5": 1.47, "N5–C6": 1.47, "N5–C10": 1.43, "C10–C12": 1.51, "C12–N15": 1.49, "N15–C16": 1.48, "N15–C20": 1.49}, "bader_charge_e": 0.12, "bader_charges_e": {"C1": 0.31, "N5": -1.0, "C6": 0.31, "C10": 0.23, "C12": 0.31, "N15": -0.92, "C16": 0.29, "C20": 0.29}, "work_function_eV": {"clean": 4.95, "with_it": 3.14}, "d_band_centre_of_the_bonded_atoms_when_clean_eV": -1.33, "largest_move_of_a_slab_atom_Å": 0.2, "wavenumbers_cm-1": "59 68 89 134 173 182 191 216 226 245 268 299 327 333 344 397 436 455 474 499 523 807 835 855 939 983 1001 1009 1033 1076 1083 1104 1124 1137 1152 1190 1220 1259 1282 1318 1373 1384 1391 1403 1408 1417 1420 1425 1425 1433 1440 1442 1448 1453 2790 2872 2879 2891 2898 2963 2973 2991 3000 3006 3029 3031 3036 3040 3049", "poses_and_their_eV_above_it_on_the_structures_mesh": [["N to 1 Ni (×2); C to 1 Ni", 0.0], ["N to 1 Ni (×2); C to 1 Ni", 0.03], ["N to 1 Ni (×2); C to 1 Si", 0.25]], "structure_Å": "C1 0.00 0.00 2.65; H2 0.08 0.99 2.18; H3 -0.12 0.10 3.74; H4 0.92 -0.55 2.42; N5 -1.13 -0.76 2.08; C6 -1.15 -2.15 2.56; H7 -1.22 -2.16 3.67; H8 -0.22 -2.65 2.24; H9 -2.00 -2.68 2.12; C10 -2.39 -0.12 1.88; H11 -3.22 -0.81 2.07; C12 -2.59 1.26 2.46; H13 -1.81 1.95 2.10; H14 -2.52 1.21 3.57; N15 -3.90 1.88 2.11; C16 -5.02 1.11 2.70; H17 -5.96 1.64 2.47; H18 -5.08 0.11 2.26; H19 -4.90 1.04 3.80; C20 -3.91 3.24 2.70; H21 -3.08 3.83 2.28; H22 -3.82 3.18 3.80; H23 -4.86 3.74 2.43; Ni(s) -1.57 -0.46 0.15; Ni(s) -4.11 2.04 0.07"}, "run_times": ["a search for a fragment's poses with the learned potential PET-MAD (95 atoms): 1,376 s on 16 vCPUs (Intel Xeon).", "relaxations with a learned potential, and not DFT (95 atoms): 22 s on one shared H100.", "rev-vdW-DF2 relaxation of a slab, 4 runs (72 to 95 atoms): 23 to 113 s each on 16 vCPUs (AMD EPYC, Intel Xeon).", "rev-vdW-DF2 single point on a slab, with a search for lower electronic states, 3 runs (72 to 95 atoms): 21 to 320 s each on 16 vCPUs (AMD EPYC, Intel Xeon).", "r²SCAN+rVV10 single point on a slab, with a search for lower electronic states, 2 runs (72 to 95 atoms): 89 to 491 s each on 16 vCPUs (AMD EPYC, Intel Xeon).", "optB88-vdW single point on a slab, with a search for lower electronic states, 2 runs (72 to 95 atoms): 32 to 67 s each on 16 vCPUs (AMD EPYC, Intel Xeon).", "RPBE single point on a slab, with a search for lower electronic states, 2 runs (72 to 95 atoms): 26 to 76 s each on 16 vCPUs (AMD EPYC).", "rev-vdW-DF2 force constants of an adsorbate by finite differences in the DFT code, 4 runs (95 atoms): 460 to 2,080 s each on 16 vCPUs (AMD EPYC, Intel Xeon)."]}